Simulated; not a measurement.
{"material": "amorphous Zn₄₂Zr₃₀In₂₈ oxide", "nominal_atomic_percent": {"In": 11.48, "O": 59.02, "Zn": 17.21, "Zr": 12.3}, "how_its_cells_were_made": "The learned potential PET-MAD-S 1.6 cooled 6 melts of about 102 atoms (starting temperature 3300 to 4000 K) at 74 to 250 K/ps, with its pressure corrected to DFT's, to 45% of their starting temperature, and then to 300 K in a few ps. VASP, in r²SCAN+rVV10 without spin, then relaxed each glass's atoms and volume at 0 K. Springs kept the hot anions from pairing. So fast a quench leaves more disorder than a real glass has, and the composition may really crystallise or unmix.", "cell": "Number 2 of 6. One cell's values scatter about the glass's.", "atoms_in_the_cell": {"In": 12, "O": 62, "Zn": 18, "Zr": 13}, "structure": {"method": "A learned potential's quench, last relaxed in r²SCAN+rVV10 by our DFT code.", "cubic_cell_side_angstrom": 10.974, "positions_angstrom": {"In": [[2.66, 3.43, 1.51], [1.34, 8.89, 8.63], [10.02, 2.85, 8.43], [6.54, 6.76, 0.84], [2.7, 0.43, 3.69], [8.17, 9.14, 9.0], [0.67, 5.52, 10.0], [2.41, 3.18, 9.32], [6.14, 1.3, 3.58], [4.49, 8.87, 2.89], [7.75, 9.43, 5.5], [8.17, 5.91, 9.25]], "O": [[3.53, 8.16, 4.69], [1.43, 6.03, 5.84], [8.33, 10.39, 7.3], [8.22, 7.56, 10.78], [4.75, 2.81, 3.87], [1.88, 4.82, 2.98], [8.46, 9.91, 3.56], [6.26, 8.44, 8.73], [7.22, 4.78, 7.82], [2.59, 10.95, 5.72], [4.72, 10.72, 4.09], [7.03, 0.41, 1.9], [9.71, 4.64, 9.77], [2.95, 7.43, 2.09], [8.91, 7.5, 2.58], [7.42, 0.62, 5.1], [9.74, 5.13, 6.31], [5.19, 0.23, 7.26], [8.08, 10.3, 10.79], [0.45, 7.04, 0.55], [0.15, 1.01, 7.97], [2.83, 5.41, 9.74], [4.36, 5.65, 7.1], [6.92, 5.87, 5.16], [4.38, 3.24, 8.32], [7.9, 3.1, 4.21], [8.75, 2.42, 6.82], [2.8, 1.09, 8.71], [1.09, 10.88, 0.36], [0.61, 7.5, 3.41], [6.96, 1.33, 9.03], [9.33, 8.02, 5.29], [10.86, 2.87, 5.0], [3.39, 8.66, 7.75], [2.55, 2.94, 6.1], [9.06, 7.37, 8.08], [1.75, 1.96, 2.68], [4.8, 7.56, 0.11], [0.84, 3.9, 8.15], [5.89, 8.65, 5.66], [7.94, 3.23, 0.86], [4.13, 5.4, 4.58], [6.37, 5.35, 10.25], [4.67, 10.58, 10.25], [2.4, 8.74, 10.41], [6.38, 8.32, 2.32], [10.2, 9.39, 1.59], [10.28, 10.83, 5.06], [5.74, 2.07, 0.05], [1.02, 3.7, 0.11], [9.62, 1.8, 10.26], [10.38, 9.45, 9.44], [10.09, 4.51, 2.22], [6.79, 5.39, 2.39], [0.89, 6.82, 8.36], [3.31, 2.17, 10.94], [0.43, 8.92, 6.77], [9.81, 1.62, 2.58], [4.34, 4.67, 1.32], [3.25, 10.16, 1.83], [1.08, 10.13, 3.1], [6.13, 2.92, 6.27]], "Zn": [[0.83, 4.12, 6.16], [5.15, 4.61, 3.12], [8.24, 4.03, 2.58], [3.43, 6.26, 0.46], [10.04, 8.24, 10.92], [2.63, 6.21, 7.7], [1.91, 1.26, 7.0], [7.7, 6.71, 3.72], [5.4, 4.88, 8.61], [0.43, 3.5, 3.29], [2.99, 0.27, 0.19], [10.35, 10.54, 6.95], [9.98, 3.44, 0.49], [10.48, 6.36, 2.19], [6.0, 3.88, 0.5], [10.86, 0.34, 9.88], [0.3, 0.7, 1.89], [5.25, 6.79, 5.72]], "Zr": [[4.54, 8.77, 9.54], [4.16, 9.77, 6.14], [8.02, 9.45, 1.71], [4.79, 1.41, 9.31], [7.02, 1.22, 7.04], [7.91, 4.31, 6.02], [7.62, 1.35, 0.08], [10.36, 9.14, 3.77], [1.55, 8.88, 1.36], [4.3, 3.73, 5.93], [10.47, 7.02, 6.68], [2.34, 6.48, 4.02], [9.41, 1.6, 4.51]]}}, "density": {"method": "The volume that VASP's r²SCAN+rVV10 gave after the learned potential's quench.", "known_error": "It was 4% from the measured density (root mean square) in 45 oxide glasses and dense films.", "g_per_cm3": 5.95}, "thermal_conductivity": {"method": "Calculated by the harmonic theory of Allen and Feldman, in r²SCAN+rVV10 without spin, by our plane-wave PAW DFT code. That relaxed the cell's atoms again at its volume, to 0.003 eV/Å, and found its force constants by perturbation theory, at 500 eV and Γ. They were interpolated to 4×4×4 wavevectors, with the long-ranged forces of the Born charges. A mode's diffusivity sums its couplings to the others by the heat flux, and we gave that sum's delta function a Gaussian's standard deviation of 0.95 meV, which is four spacings of the lower half of the modes. The modes have Bose–Einstein statistics, and the structure is frozen at every temperature. Anharmonicity, the long free paths of sound waves, any electrons' heat and a film's interfaces are left out.", "known_error": "It usually reads low, and it failed its check on films. For about 55 bulk oxide glasses at room temperature, it gave a median 0.8 of the measured value, and 0.65 to 1.1 for eight in ten. About a quarter of those were measured as diffusivities, which we multiplied by our own heat capacities. For 19 oxide and nitride films the median was 0.8 too, but that range was 0.5 to 1.6, and it predicted the changes between one laboratory's films no better than assuming none. In–Zn and In–Ga–Zn oxides read 0.45 to 0.75, and no oxide of Hf or Zr could be checked. Other temperatures are nearly unchecked, and the cold values can be much lower still, as Si₃N₄'s was at 100 K.", "at_300_k_w_per_m_k": 0.885, "along_x_y_and_z_at_300_k_w_per_m_k": [0.912, 0.874, 0.868], "by_temperature_w_per_m_k": {"100 K": 0.489, "150 K": 0.648, "200 K": 0.758, "250 K": 0.833, "300 K": 0.885, "400 K": 0.947, "500 K": 0.982, "600 K": 1.0}}, "dielectric_response": {"method": "Perturbation theory in r²SCAN+rVV10 by our DFT code, on a shifted 2×2×2 mesh, with the ions' part from the harmonic modes at Γ. One soft mode can dominate that part in a cell.", "known_error": "These weren't themselves checked against measurements. In 356 oxide cells both constants were a median 2% above those of a method in VASP, whose static constant erred by about 25% against measured oxides. That one was 1.6 to 1.8 times too high for five of nine films with much La or Zr, and only 0.4 to 0.6 of the four highest measured constants, those of Nb₂O₅, SrTa₂O₆, LaLuO₃ and a bismuth borate.", "electronic_dielectric_constant": 4.41, "static_dielectric_constant": 19.9, "mean_born_charges_e": {"In": 3.29, "O": -2.32, "Zn": 2.16, "Zr": 5.05}}, "notes_on_the_results": {"remarks": ["1 of the 6 melts showed Bragg peaks at first, and ended amorphous only when cooled again, faster."]}, "run_times": ["r²SCAN+rVV10 relaxation, perturbation theory with a field and Allen–Feldman sums in our DFT code (105 atoms): 740 s on 16 vCPUs (AMD EPYC)."]}